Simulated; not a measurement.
{"formula": "CsLiZrSe3", "space_group": "P2_1/m", "property": "orbital make-up of the electronic states", "method": {"name": "r²SCAN+rVV10, with Löwdin's projections of the states", "program": "our DFT code", "known_error": "In our tests on 61 crystals, our DFT code and VASP agreed within 0.05 eV on a centre and 1 point on a share nine times in ten, but another choice of orbitals often changes a share by 10 to 60% of itself, and typically moves a centre by 0.1 eV, or by 0.3 for an early metal's d and 0.7 for a metal's p."}, "notes": ["Our DFT code projects the states on free atoms' orbitals, made orthogonal by Löwdin's method, and our own script averages over energy, so counts and shares are approximate.", "A shell's centre is the mean energy of the middle 80% of its filled states, over all its element's atoms, and its marks are the means around their 10% and 90% points. Its count includes its share of the bonds, so a formally empty shell has one too.", "Energies are from the valence-band top, and states are counted down to −17 eV. A shell may have gaps between its marks, so its centre is a mean and needn't be a level. Weight in a distant band can pull a mark far out, and the centre too.", "The shares of the highest filled and the lowest empty state are means over any states that are degenerate with them. Those within 0.3 eV can differ, since a flatter band nearby can outweigh that state.", "The rest of the states lies in shells that aren't named, such as most elements' outer s, or in no orbital, as between the atoms. Most metals' empty p shells aren't projected on, so their neighbours' counts and shares take in part of that weight.", "The empty d shell of Cs isn't projected on, so the other atoms' shares take in part of that weight.", "These states are calculated without spin–orbit coupling, which would split Cs 5p and Se 4p.", "The remaining notes are on the crystal's structure and ground state.", "The gap in r²SCAN+rVV10 is typically 20 to 30% too narrow, by our tests."], "caution": "The crystal's structure or ground state is in some doubt; see the notes after the results.", "values": {"filled_shells": {"Cs 5p": {"electrons_per_atom": 6.0, "centre_eV": -8.12, "lower_mark_eV": -8.5, "upper_mark_eV": -7.9}, "Zr 4d": {"electrons_per_atom": 2.6, "centre_eV": null, "lower_mark_eV": null, "upper_mark_eV": -1.3}, "Se 4p": {"electrons_per_atom": 4.9, "centre_eV": -1.84, "lower_mark_eV": -3.3, "upper_mark_eV": -0.6}}, "shares_within_0.3_eV_of_the_valence_band_top_percent": {"Se 4p": 94, "Zr 4d": 3, "the rest": 3}, "shares_within_0.3_eV_of_the_conduction_band_bottom_percent": {"Zr 4d": 78, "Se 4p": 12, "the rest": 10}, "shares_of_the_highest_filled_state_percent": {"Se 4p": 94, "Zr 4d": 4, "the rest": 1}, "shares_of_the_lowest_empty_state_percent": {"Zr 4d": 78, "Se 4p": 9, "the rest": 12}}, "structure": {"cell": {"a": 9.259, "b": 4.002, "c": 9.957, "beta": 112.36}, "sites": [["Cs", "2e", 0.2284, 0.25, 0.265], ["Li", "2e", 0.0753, 0.25, 0.6034], ["Zr", "2e", 0.6806, 0.25, 0.1532], ["Se", "2e", 0.1333, 0.25, 0.871], ["Se", "2e", 0.5255, 0.25, 0.8549], ["Se", "2e", 0.7848, 0.25, 0.4356]], "relaxed_in": "r²SCAN+rVV10", "starting_structure": "a calculated one from the Alexandria database"}, "ground_state": {"method": "r²SCAN+rVV10", "program": "our DFT code", "energy_above_hull_meV_per_atom": 7, "magnetic_order": "none"}, "notes_on_the_results": {"notes": ["Part of Zr 4d lies far down, among the s bands, which pull its lower mark down to −8.4 eV, and can pull its centre too, which comes out at −2.67 eV, so neither is given as a value.", "The highest energy at which Cs 5p holds most of the states is −7.69 eV, and the next band begins 3.85 eV above that.", "The remaining notes are on the crystal's structure and ground state.", "The crystal lies 7 meV per atom above another structure of this formula, one from OQMD in space group Cmcm."]}, "run_times": {"this_property": ["Our DFT code, r²SCAN+rVV10 single point with density of states (12 atoms, 54 k-points, 588-point k-mesh for the density of states): 31 s on 16 vCPUs (AMD EPYC)."]}}